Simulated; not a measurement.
{"material": "amorphous Zr₀.₆Y₀.₄O₁.₈ on monolayer MoS₂", "family": "amorphous insulators on monolayer channels", "design": {"channel": "MoS2", "host": "Zr", "guest": "Y", "share": 0.4, "nitrogen": 0}, "what": "one periodic stack of amorphous Zr₀.₆Y₀.₄O₁.₈ and monolayer MoS₂, with two interfaces", "formula": "Mo12Y16Zr24H8O76S24", "method": "A stack is periodic, with one perfect trigonal prismatic sheet of 12 formula units between the two faces of a film of the insulator. The film was melted and quenched alone by the learned potential PET-MAD, with every mass set to 25 u, and four hydrogens on each face, which extra anions balance (two H₂O in an oxide). Restraints kept it within 21 Å, the anions apart, and each hydrogen on an anion near its face. That potential, with D3's dispersion, laid the sheet on the film and set the stack's height. Then r²SCAN+rVV10 relaxed its atoms for up to about eight steps at Γ, and r²SCAN at one other k-point lined up the sheet and the film's middle by the potentials at their atoms. The insulator's edges are medians over 6 cells of the glass alone, which PET-MAD quenched and r²SCAN relaxed. They are from PBE0 with 1/ε∞ of exact exchange, in one snapshot of PET-MAD's zero-point and 300 K vibrations. The sheet is cut from the 2H crystal, as r²SCAN+rVV10 relaxes that. Its edges are the free sheet's in HSE06, each moved as spin–orbit coupling moves r²SCAN's. The code is our DFT code, but for the crystal, the spin–orbit shifts and the glass's ε∞, which are VASP's.", "check_against_measurements": {"summary": "This method failed its check, against 20 barriers for holes by photoemission on MoS₂ and WS₂ of one or more layers. A change of insulator was 1.31 eV off (root mean square), where 0.5 was allowed and predicting no change gives 1.28. The values were 1.0 eV off, and the worst, one each of TiO₂ and ZnO, 2.5 eV. Three changes of channel on silica were 0.95 eV off, against 0.57. Six conduction edges by internal photoemission were from 0.4 eV too low to 1.4 eV too high. These figures are from before hydrogen was tethered to the anions in the melt. The channel's gap, which the barrier for electrons subtracts, is unchecked, as are the density, the permittivity and the bonds.", "properties": {}}, "caveats": ["The barriers rest on the dipoles of the film's faces, which the potential and the assumed amount of hydrogen set, and the standard errors leave that out. The potential feels no long-range field, and nothing keeps a film unpolarised. So a stack's barriers are for the film's middle, between faces whose own can differ by 2 eV. An insulator that is grown on a sheet may meet it quite differently, and its screening of the sheet's gap isn't included.", "A stack has a gap if r²SCAN gives it over 0.3 eV at its one k-point. The others are averaged in, and the mean is unsound if they are the majority.", "By our own rule, a cell is partly crystallised if its cations' strongest Bragg peak is over half a perfect crystal's. Glassy ones have 0.15 to 0.4 of it, and some lie between.", "The hybrid's gaps of these glasses can miss those of real films by about 2 eV either way. Silica's is 9.9 eV against a measured 8.9 (Afanas'ev and Stesmans, 2000).", "The quick quench leaves defects in some films, such as molecules of water, or silicon with under four anions."], "against_photoemission": "This very pair wasn't compared. In the check's ZrO₂ on monolayer MoS₂, the barrier for holes is 1.51 eV below one group's measured value. In the check's ZrO₂ on multilayer MoS₂, the barrier for holes is 0.23 eV above one group's measured value. Those two groups' measurements conflict by about 1.7 eV, once the calculated change with thickness is allowed for. This design may miss by another amount.", "this_stack": {"electron_barrier_ev": 2.996, "hole_barrier_ev": 0.606, "r2scan_gap_at_one_k_point_ev": 1.418}, "mean_of_all_stacks": {"electron_barrier_ev": 2.706, "hole_barrier_ev": 0.896, "percent_with_a_gap": 100.0}, "partly_crystallised": false, "strongest_bragg_peak_of_the_cations": 0.287, "closest_pair_across_without_hydrogen": {"atoms": "S–O", "angstrom": 2.89}, "hydrogens_on_no_anion": 0, "oxygens_with_two_or_more_hydrogens": 0, "quench_ps": 13.8, "structure_from_learned_potential": {"lattice_angstrom": [[11.0, 0.0, 0.0], [-5.5, 9.526, 0.0], [0.0, 0.0, 26.218]], "sites_fractional": [["Mo", 0.1576, 0.6814, 0.0658], ["S", 0.8241, 0.3483, 0.0063], ["S", 0.8238, 0.3484, 0.1248], ["Mo", 0.3243, 0.0155, 0.0661], ["S", 0.9912, 0.6816, 0.0063], ["S", 0.9907, 0.682, 0.1247], ["Mo", 0.157, 0.1836, 0.0657], ["S", 0.8243, 0.8495, 0.0055], ["S", 0.8232, 0.8532, 0.1221], ["Mo", 0.324, 0.5152, 0.0655], ["S", 0.9923, 0.1843, 0.0056], ["S", 0.9899, 0.1826, 0.1246], ["Mo", 0.4912, 0.849, 0.0654], ["S", 0.1576, 0.5154, 0.0064], ["S", 0.1577, 0.5152, 0.1249], ["Mo", 0.4897, 0.3478, 0.0654], ["S", 0.1571, 0.0162, 0.0072], ["S", 0.1554, 0.0158, 0.1248], ["Mo", 0.6558, 0.6815, 0.0646], ["S", 0.3239, 0.3486, 0.0063], ["S", 0.3241, 0.3492, 0.125], ["Mo", 0.8242, 0.0188, 0.0642], ["S", 0.4896, 0.6821, 0.0057], ["S", 0.4912, 0.6827, 0.1245], ["Mo", 0.6568, 0.1817, 0.0654], ["S", 0.324, 0.8484, 0.0068], ["S", 0.3248, 0.8483, 0.1251], ["Mo", 0.8239, 0.5149, 0.0654], ["S", 0.4899, 0.1813, 0.0063], ["S", 0.4913, 0.1828, 0.125], ["Mo", 0.9905, 0.8483, 0.0652], ["S", 0.6568, 0.514, 0.0059], ["S", 0.6563, 0.5151, 0.1243], ["Mo", 0.9912, 0.3487, 0.0655], ["S", 0.6562, 0.0162, 0.0056], ["S", 0.6579, 0.0161, 0.1244], ["Zr", 0.6018, 0.5957, 0.4904], ["Y", 0.6568, 0.3288, 0.7933], ["O", 0.6693, 0.0132, 0.6392], ["O", 0.7981, 0.8572, 0.2999], ["Y", 0.104, 0.2631, 0.6607], ["O", 0.354, 0.4324, 0.3495], ["Zr", 0.4546, 0.8716, 0.63], ["Y", 0.0636, 0.5956, 0.6255], ["O", 0.9488, 0.0068, 0.5159], ["O", 0.3935, 0.1816, 0.3513], ["O", 0.8374, 0.396, 0.4971], ["O", 0.6606, 0.6102, 0.3584], ["Zr", 0.0635, 0.259, 0.3129], ["Y", 0.7611, 0.9393, 0.7031], ["O", 0.3324, 0.1262, 0.569], ["Zr", 0.579, 0.8996, 0.4299], ["O", 0.7704, 0.7574, 0.556], ["O", 0.1472, 0.5525, 0.5526], ["Zr", 0.6873, 0.3537, 0.5528], ["O", 0.293, 0.9242, 0.3919], ["O", 0.9018, 0.2193, 0.5714], ["O", 0.4608, 0.4391, 0.4436], ["O", 0.4718, 0.0663, 0.7996], ["O", 0.0176, 0.9419, 0.4342], ["Zr", 0.6903, 0.6167, 0.2791], ["O", 0.8536, 0.1686, 0.3168], ["Zr", 0.9978, 0.7104, 0.7414], ["O", 0.2419, 0.1812, 0.8052], ["O", 0.1952, 0.3956, 0.7288], ["O", 0.6914, 0.7236, 0.6614], ["O", 0.6012, 0.2035, 0.6027], ["O", 0.872, 0.6277, 0.6765], ["Zr", 0.3085, 0.0568, 0.8363], ["Zr", 0.2139, 0.07, 0.3943], ["O", 0.1527, 0.8408, 0.4913], ["O", 0.0104, 0.767, 0.5781], ["Zr", 0.1189, 0.0419, 0.7412], ["O", 0.4101, 0.8738, 0.4733], ["Zr", 0.8913, 0.7941, 0.6288], ["Y", 0.0112, 0.9134, 0.2609], ["Y", 0.4273, 0.2121, 0.645], ["O", 0.0997, 0.9404, 0.3368], ["O", 0.1721, 0.4263, 0.2584], ["O", 0.3287, 0.6585, 0.6417], ["O", 0.1339, 0.6661, 0.7141], ["Y", 0.6895, 0.2535, 0.3155], ["O", 0.016, 0.6545, 0.3937], ["O", 0.784, 0.939, 0.3961], ["Zr", 0.3599, 0.0215, 0.5143], ["O", 0.8934, 0.4197, 0.278], ["O", 0.0478, 0.8822, 0.691], ["O", 0.0688, 0.1321, 0.2655], ["O", 0.1044, 0.192, 0.386], ["O", 0.1383, 0.8984, 0.7896], ["O", 0.8301, 0.7172, 0.2177], ["O", 0.5828, 0.4409, 0.6478], ["O", 0.293, 0.3361, 0.612], ["O", 0.5107, 0.8072, 0.3576], ["O", 0.2763, 0.2043, 0.7056], ["O", 0.1361, 0.2971, 0.4922], ["O", 0.5672, 0.4407, 0.5416], ["Y", 0.3125, 0.6277, 0.7255], ["O", 0.4975, 0.2495, 0.8627], ["O", 0.7338, 0.041, 0.48], ["O", 0.0092, 0.3908, 0.6589], ["O", 0.5379, 0.7981, 0.5741], ["O", 0.8518, 0.4464, 0.5981], ["O", 0.8311, 0.5347, 0.7719], ["O", 0.3493, 0.5442, 0.806], ["O", 0.4037, 0.5398, 0.5359], ["O", 0.5062, 0.8436, 0.7165], ["Zr", 0.1939, 0.7542, 0.4339], ["O", 0.9816, 0.095, 0.726], ["O", 0.9068, 0.9862, 0.6313], ["Zr", 0.7261, 0.2392, 0.4426], ["Zr", 0.5194, 0.401, 0.3679], ["Zr", 0.6651, 0.5558, 0.7097], ["O", 0.2412, 0.6052, 0.4556], ["Y", 0.3568, 0.6052, 0.3061], ["Y", 0.3176, 0.2986, 0.5288], ["Zr", 0.3591, 0.6975, 0.5259], ["O", 0.8013, 0.6823, 0.4613], ["O", 0.9124, 0.6795, 0.3043], ["Y", 0.8798, 0.7771, 0.3778], ["Y", 0.7672, 0.9781, 0.5653], ["O", 0.3373, 0.8595, 0.5686], ["Zr", 0.6988, 0.9594, 0.3231], ["O", 0.2288, 0.9531, 0.241], ["O", 0.6843, 0.349, 0.3905], ["O", 0.4616, 0.5406, 0.7086], ["O", 0.1226, 0.4675, 0.3517], ["O", 0.6087, 0.2547, 0.7137], ["Zr", 0.0023, 0.3666, 0.5213], ["Zr", 0.5336, 0.039, 0.7315], ["O", 0.6094, 0.4056, 0.2947], ["Y", 0.7822, 0.2588, 0.6541], ["Zr", 0.3419, 0.3754, 0.7634], ["Y", 0.3487, 0.9585, 0.3095], ["Y", 0.227, 0.4197, 0.4185], ["Y", 0.4773, 0.5628, 0.6188], ["O", 0.7986, 0.7714, 0.7548], ["O", 0.5443, 0.734, 0.4719], ["Zr", 0.0358, 0.5941, 0.3228], ["O", 0.2951, 0.1297, 0.4678], ["O", 0.5704, 0.1792, 0.4963], ["O", 0.3999, 0.9993, 0.6719], ["O", 0.7384, 0.1171, 0.7344], ["O", 0.2483, 0.9598, 0.8999], ["Zr", 0.9534, 0.8253, 0.509], ["Zr", 0.9351, 0.0848, 0.4467], ["O", 0.646, 0.0853, 0.3866], ["O", 0.5703, 0.0335, 0.2873], ["O", 0.55, 0.4343, 0.7739], ["O", 0.5298, 0.6371, 0.2607], ["O", 0.9342, 0.2758, 0.4412], ["O", 0.2312, 0.7247, 0.3023], ["H", 0.1893, 0.3947, 0.2263], ["H", 0.9352, 0.3935, 0.2509], ["H", 0.7856, 0.7375, 0.1899], ["H", 0.2621, 0.9495, 0.2073], ["H", 0.4915, 0.3009, 0.8913], ["H", 0.2166, 0.9358, 0.9344], ["H", 0.4265, 0.5971, 0.8287], ["H", 0.7824, 0.7555, 0.7908]]}, "structure_after_r2scan": {"lattice_angstrom": [[11.0, 0.0, 0.0], [-5.5, 9.526, 0.0], [0.0, 0.0, 26.218]], "sites_fractional": [["Mo", 0.1718, 0.743, 0.0666], ["S", 0.8376, 0.4094, 0.0073], ["S", 0.8373, 0.4098, 0.1265], ["Mo", 0.3377, 0.0764, 0.0669], ["S", 0.005, 0.7437, 0.0072], ["S", 0.0055, 0.7425, 0.1261], ["Mo", 0.1702, 0.2429, 0.0673], ["S", 0.838, 0.9101, 0.0075], ["S", 0.8383, 0.9118, 0.126], ["Mo", 0.3379, 0.5764, 0.0671], ["S", 0.0047, 0.2436, 0.0074], ["S", 0.0039, 0.2437, 0.1269], ["Mo", 0.5055, 0.9095, 0.067], ["S", 0.1715, 0.5761, 0.0073], ["S", 0.1712, 0.5768, 0.1266], ["Mo", 0.5032, 0.4084, 0.0665], ["S", 0.1712, 0.0772, 0.0077], ["S", 0.1711, 0.0763, 0.1269], ["Mo", 0.6708, 0.7425, 0.067], ["S", 0.3364, 0.4089, 0.0074], ["S", 0.3376, 0.4096, 0.1267], ["Mo", 0.8378, 0.0776, 0.0668], ["S", 0.5046, 0.7426, 0.0074], ["S", 0.5047, 0.7426, 0.1268], ["Mo", 0.6705, 0.2429, 0.0668], ["S", 0.3394, 0.9101, 0.0076], ["S", 0.3387, 0.9095, 0.126], ["Mo", 0.8377, 0.5763, 0.0667], ["S", 0.5036, 0.242, 0.007], ["S", 0.504, 0.2428, 0.1265], ["Mo", 0.0049, 0.91, 0.0671], ["S", 0.6705, 0.5758, 0.0072], ["S", 0.669, 0.5733, 0.1256], ["Mo", 0.0045, 0.41, 0.067], ["S", 0.6711, 0.0765, 0.0072], ["S", 0.6712, 0.0769, 0.1266], ["Zr", 0.6049, 0.5833, 0.4923], ["Y", 0.6455, 0.3078, 0.7939], ["O", 0.6691, 0.9978, 0.6388], ["O", 0.8004, 0.8445, 0.3007], ["Y", 0.0886, 0.2364, 0.6544], ["O", 0.3554, 0.418, 0.3485], ["Zr", 0.4533, 0.8549, 0.6299], ["Y", 0.057, 0.5722, 0.6262], ["O", 0.9477, 0.9886, 0.516], ["O", 0.3947, 0.169, 0.3508], ["O", 0.8368, 0.3739, 0.4994], ["O", 0.6625, 0.5964, 0.3569], ["Zr", 0.0667, 0.2472, 0.3135], ["Y", 0.7528, 0.9191, 0.7029], ["O", 0.3299, 0.1075, 0.5678], ["Zr", 0.581, 0.8838, 0.43], ["O", 0.7656, 0.7374, 0.5541], ["O", 0.146, 0.5347, 0.5531], ["Zr", 0.6841, 0.3327, 0.5538], ["O", 0.2927, 0.9097, 0.3908], ["O", 0.9187, 0.2046, 0.5715], ["O", 0.4632, 0.4254, 0.4431], ["O", 0.453, 0.0368, 0.8009], ["O", 0.0193, 0.928, 0.434], ["Zr", 0.6936, 0.603, 0.2789], ["O", 0.8562, 0.1569, 0.3159], ["Zr", 0.9878, 0.6898, 0.7417], ["O", 0.2314, 0.1605, 0.804], ["O", 0.1904, 0.3752, 0.7225], ["O", 0.6853, 0.7047, 0.6605], ["O", 0.5957, 0.1819, 0.6037], ["O", 0.8646, 0.6086, 0.6764], ["Zr", 0.2928, 0.0357, 0.8366], ["Zr", 0.2154, 0.0562, 0.394], ["O", 0.1506, 0.8215, 0.4902], ["O", 0.0052, 0.7481, 0.5776], ["Zr", 0.1063, 0.0208, 0.7404], ["O", 0.4082, 0.8562, 0.4716], ["Zr", 0.8854, 0.7735, 0.6283], ["Y", 0.0125, 0.9042, 0.2614], ["Y", 0.4178, 0.1897, 0.6444], ["O", 0.0998, 0.926, 0.3364], ["O", 0.1756, 0.4132, 0.2577], ["O", 0.3216, 0.6409, 0.6409], ["O", 0.1249, 0.6456, 0.7149], ["Y", 0.6916, 0.239, 0.3158], ["O", 0.0175, 0.6428, 0.3914], ["O", 0.7861, 0.9255, 0.3961], ["Zr", 0.3601, 0.0036, 0.5132], ["O", 0.8952, 0.407, 0.2767], ["O", 0.0398, 0.8614, 0.6909], ["O", 0.0716, 0.123, 0.2641], ["O", 0.1067, 0.1785, 0.3853], ["O", 0.1244, 0.8775, 0.7905], ["O", 0.8267, 0.7221, 0.2149], ["O", 0.5738, 0.4187, 0.6488], ["O", 0.2876, 0.3154, 0.6107], ["O", 0.5121, 0.7925, 0.3573], ["O", 0.2661, 0.179, 0.7043], ["O", 0.1367, 0.2769, 0.4895], ["O", 0.5664, 0.4215, 0.5409], ["Y", 0.3026, 0.6058, 0.7245], ["O", 0.4837, 0.2287, 0.8617], ["O", 0.7352, 0.0263, 0.4801], ["O", 0.997, 0.3674, 0.6598], ["O", 0.5359, 0.7796, 0.5745], ["O", 0.8431, 0.4271, 0.6006], ["O", 0.8188, 0.5117, 0.7706], ["O", 0.3307, 0.5145, 0.8042], ["O", 0.403, 0.5226, 0.5359], ["O", 0.4985, 0.8229, 0.7154], ["Zr", 0.1945, 0.738, 0.4327], ["O", 0.9718, 0.0768, 0.7249], ["O", 0.9034, 0.9664, 0.6309], ["Zr", 0.7271, 0.2234, 0.4431], ["Zr", 0.5218, 0.387, 0.3683], ["Zr", 0.6579, 0.5369, 0.7096], ["O", 0.2368, 0.5861, 0.4559], ["Y", 0.3618, 0.593, 0.3054], ["Y", 0.32, 0.2822, 0.5274], ["Zr", 0.3576, 0.6806, 0.5258], ["O", 0.8009, 0.6666, 0.4601], ["O", 0.9138, 0.6663, 0.3008], ["Y", 0.8816, 0.7638, 0.3772], ["Y", 0.7659, 0.9611, 0.565], ["O", 0.3398, 0.8449, 0.5674], ["Zr", 0.7015, 0.9475, 0.3239], ["O", 0.2263, 0.9354, 0.2397], ["O", 0.6838, 0.3334, 0.391], ["O", 0.4568, 0.5255, 0.7085], ["O", 0.1249, 0.4547, 0.3508], ["O", 0.5956, 0.2303, 0.7151], ["Zr", 0.0074, 0.3499, 0.5202], ["Zr", 0.5197, 0.0145, 0.733], ["O", 0.6151, 0.3931, 0.2943], ["Y", 0.7698, 0.2398, 0.6584], ["Zr", 0.3316, 0.3523, 0.7591], ["Y", 0.3494, 0.9446, 0.3093], ["Y", 0.2325, 0.4069, 0.418], ["Y", 0.4689, 0.5429, 0.6196], ["O", 0.7951, 0.7538, 0.7549], ["O", 0.5421, 0.7168, 0.4715], ["Zr", 0.0386, 0.582, 0.321], ["O", 0.296, 0.113, 0.4667], ["O", 0.5694, 0.1604, 0.4963], ["O", 0.3939, 0.9792, 0.6713], ["O", 0.7241, 0.0923, 0.7364], ["O", 0.2256, 0.9439, 0.9029], ["Zr", 0.9526, 0.8078, 0.5081], ["Zr", 0.9386, 0.0713, 0.4473], ["O", 0.6477, 0.0705, 0.3863], ["O", 0.5711, 0.0202, 0.2875], ["O", 0.5388, 0.4124, 0.773], ["O", 0.5325, 0.6224, 0.2585], ["O", 0.9342, 0.2601, 0.4402], ["O", 0.2338, 0.7108, 0.3004], ["H", 0.196, 0.3757, 0.2277], ["H", 0.9441, 0.3754, 0.2546], ["H", 0.7716, 0.7554, 0.1973], ["H", 0.2487, 0.903, 0.2088], ["H", 0.471, 0.2917, 0.8835], ["H", 0.1414, 0.8846, 0.9221], ["H", 0.4047, 0.5647, 0.8285], ["H", 0.7755, 0.7389, 0.791]]}, "definitions": "The barrier for holes is the channel's valence edge less the insulator's, and that for electrons is the insulator's conduction edge less the channel's. By our own rule, the glass's valence edge passes over one filled level for every 20 anions, which in oxides usually puts it 0.2 to 0.7 eV under the highest, and with nitrogen can put it further. Its conduction edge passes over up to as many empty levels that are spread over fewer than ten atoms.", "run_times": ["r²SCAN and HSE06 on the channel in our DFT code, 2 runs (3 to 12 atoms): 8 to 30 s each on 16 vCPUs (AMD EPYC, Intel Xeon).", "melt, quench and vibrations of the glass with PET-MAD, 6 runs (98 atoms): 1,517 to 1,562 s each on 4 vCPUs (AMD EPYC).", "r²SCAN relaxation of the glass in our DFT code, 6 runs (98 atoms): 111 to 409 s each on 16 vCPUs (AMD EPYC).", "levels of the glass in our DFT code, once with HSE06 and twice with dielectric-dependent PBE0, 6 runs (98 atoms): 197 to 481 s each on 16 vCPUs (AMD EPYC, Intel Xeon).", "melt and quench of the film with PET-MAD, 16 runs (124 atoms): 1,610 to 2,078 s each on 4 vCPUs (AMD EPYC).", "relaxation of the sheet on the film with PET-MAD and D3, 16 runs (160 atoms): 314 to 682 s each on 4 vCPUs (AMD EPYC, Intel Xeon).", "r²SCAN+rVV10 relaxation of the stack in our DFT code, 16 runs (160 atoms): 63 to 151 s each on 16 vCPUs (AMD EPYC, Intel Xeon)."]}